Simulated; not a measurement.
{"film": "amorphous Ga₂O₃", "defect": "one added H", "method": "Plane-wave PAW DFT in VASP 6.6.1, with the potentials In_d, Ga_d_GW, Zn, O and H, at 450 eV, in a periodic amorphous cell of about 72 metal atoms, made self-consistent at the one k-point (¼, ¼, ¼). Each run begins with a rough one in PBEsol, which in a charged cell gives a BRMIX warning, as it starts from neutral atoms. Every run is a single point at a structure that r²SCAN relaxed in our DFT code, in a cell that a learned potential had quenched. A defect's structure is a minimum from a search about one site. It needn't be the lowest there, nor its charge the stable one. The cell has one defect for about 100 O, and a uniform background cancels any charge. Its O are matched to the perfect film's by the least movement, which also names any vacant site, and a distance from the defect is from the nearest of that site and its H. r²SCAN and LAK are meta-GGAs, and HSE06 is a screened hybrid. A quadrupole coupling, as NMR sees it, is C_Q = eQV_zz/h, where V_zz is the largest principal value in size of the electric field gradient at the nucleus, with the atoms at rest and no spin. η is that tensor's asymmetry, from 0 to 1, and near 1 the sign of C_Q means little. Q is 2.85783 for ²H, −25.58 for ¹⁷O, 772 for ¹¹⁵In, 107 for ⁷¹Ga and 122 for ⁶⁷Zn, in mb (Pyykkö, Mol. Phys. 116, 1328, 2018), the last good to 8%. The cores are frozen, so their polarisation is left out. The atoms described are any H, any hydroxyl's O, the nearest metal to any H on metal and, where electrons are trapped, the nearby metal or pair of metals whose spheres gain most s electrons in r²SCAN. Beside an H, those must also match the metals that hold the electrons in our DFT code. If that leaves no O or no metal, the most changed one is added, which is that within 4 Å whose 1s level the defect moves most, up or down. In, Ga and Zn count as bonded to O within 2.65, 2.35 and 2.5 Å, and to H within 2.45, 2.2 and 2.25, and H to O within 1.3.", "film's_making": "The film is modelled by 8 cubic, periodic and stoichiometric cells of 180 atoms, with no surface and no hydrogen of their own. A learned potential cooled each from a melt, at 10 K/ps from 1,900 to 700 K, at no pressure. r²SCAN relaxed the cells to zero pressure, though a cube keeps a shear stress of about 1 GPa, and aged them: it put a vacancy (neutral, and +2) or a proton at each O, or a hydride beside each metal atom, relaxed, undid that and relaxed again, and kept any form that was over 0.04 eV lower with no O–O or metal–metal bond. A wider search can still find lower ones. A sputtered or ALD film isn't made so, and its structure may differ.", "known_errors": "Against PySCF's r²SCAN with all electrons in 11 small molecules, the gradients at In, Ga and Zn were on average 10 to 12% too small with the usual potentials, and 2 to 4% with semicore ones, which free the next s and p shells. With either they were about 4% too small at O, and 3% too large at H. In four cells of amorphous InGaZnO₄, semicore potentials raised In's by 10%, Ga's by 9% and Zn's by 4%. No value here is corrected for that. In five defects' cells with the usual potentials, a cutoff of 600 eV or four k-points moved an element's in r²SCAN by under 1% on average. No larger cell was tried, and no second code has repeated a film.", "lab_check": "Against seven measured couplings of Zn, Ga and O in crystalline oxides and hydroxides, r²SCAN's median miss was 20%, which misses our bar of 15%, LAK's 20% and HSE06's 18%. r²SCAN's were 20 to 26% too small at three Ga, 43% at the one Zn, and up to 17% too large at three O. With semicore potentials, which we tried afterwards, its median miss was 18%. We found none at In or H, or in a film.", "series": "Quadrupole couplings: added H atoms in amorphous Ga₂O₃", "cell": {"name": "cell 4, site 93", "atoms_with_no_defect": "Ga72 O108", "side_Å": 12.82, "film's_density_g/cm³": 5.26}, "charge": "−1", "hydrogen_is": "H on metal", "atoms_within_4_Å_of_the_defect_or_described_below,_by_their_numbers_in_this_cell,_xyz_in_Å": "H 180: 0.00 0.00 0.00; Ga 10: -1.21 -0.87 -0.36; O 88: 1.11 -2.37 -0.10; O 111: 2.59 0.24 -0.46; O 164: -2.66 -0.10 0.54; O 95: 0.36 1.49 -2.31; O 165: -1.25 2.59 0.18; O 140: -1.84 -0.84 -2.15; Ga 41: 2.00 0.61 -2.19; O 93: 1.11 -0.96 -2.66; Ga 14: 0.05 2.86 -1.10; Ga 55: 1.13 -0.28 2.85; O 150: -1.62 -2.67 0.07; O 131: 0.00 -1.78 2.63; Ga 62: -1.08 2.26 2.02; O 163: 1.98 1.30 2.24; O 128: -0.49 0.89 3.13; Ga 45: -0.64 0.00 -3.25; Ga 61: 2.78 1.72 0.61; O 121: 1.64 3.03 -0.12; O 161: 2.53 -1.38 2.02; Ga 49: 3.36 -1.20 0.44; Ga 31: 2.08 -2.49 -1.81; Ga 4: 1.40 -2.97 1.80; Ga 9: -0.15 -3.83 -0.47", "about_this_form": ["This form came from a search for H on metal, which usually isn't the lowest at this charge: in r²SCAN a hydroxyl beside a metal–metal bond is often lower."], "nuclei": [{"nucleus": "²H of atom 180", "is": "an H on metal", "neighbours_(and_how_many_O_each_metal_has)": "Ga at 1.53 Å (3 O); nearest O at 2.62 and 2.64 Å", "C_Q_MHz": {"r²SCAN": 0.083, "LAK": 0.087, "HSE06": 0.084}, "η": {"r²SCAN": 0.05, "LAK": 0.05, "HSE06": 0.06}}, {"nucleus": "¹⁷O of atom 88", "is": "the most changed O within 4 Å", "neighbours_(and_how_many_O_each_metal_has)": "Ga at 1.96 Å (5 O), Ga at 1.97 Å (5 O), Ga at 2.01 Å (6 O)", "from_the_defect_Å": 2.62, "in_the_perfect_film": "Ga at 1.87 Å (4 O), Ga at 1.96 Å (5 O), Ga at 2.08 Å (5 O)", "moved_from_there_Å": 0.85, "in_the_perfect_film_in_r²SCAN": {"C_Q_MHz": -4.39, "η": 0.9}, "C_Q_MHz": {"r²SCAN": 4.8, "LAK": 4.57, "HSE06": 4.9}, "η": {"r²SCAN": 0.32, "LAK": 0.34, "HSE06": 0.32}}, {"nucleus": "⁷¹Ga of atom 10", "is": "the nearest metal to an H on metal", "neighbours": "O at 1.87, 1.89 and 1.90 Å; H at 1.53 Å; nearest metal Ga at 3.04 Å", "from_the_defect_Å": 1.53, "in_the_perfect_film": "O at 1.85, 1.86, 1.87 and 1.88 Å; nearest metal Ga at 2.79 Å", "moved_from_there_Å": 0.41, "in_the_perfect_film_in_r²SCAN": {"C_Q_MHz": 20.4, "η": 0.81}, "C_Q_MHz": {"r²SCAN": -32.9, "LAK": -32.8, "HSE06": -33.8}, "η": {"r²SCAN": 0.1, "LAK": 0.1, "HSE06": 0.09}}], "other_atoms_within_4_Å": {"columns": "the atom (and its neighbours), its distance from the defect in Å, C_Q in MHz in the perfect film in r²SCAN, the same here in r²SCAN, LAK and HSE06, and η here in r²SCAN", "rows": ["O 111 (Ga3) 2.64 5.86 6.32 5.93 6.53 0.29", "O 164 (Ga3) 2.72 5.67 4.57 4.33 4.74 0.26", "O 95 (Ga3) 2.77 4.65 4.69 4.41 4.87 0.82", "O 165 (Ga3) 2.88 6.57 6.64 6.27 6.80 0.13", "O 140 (Ga3) 2.95 5.18 4.78 4.41 5.03 0.20", "Ga 41 (4 O) 3.03 -25.5 -26.0 -25.9 -27.2 0.70", "O 93 (Ga4) 3.04 4.37 4.31 4.15 4.38 0.14", "Ga 14 (4 O) 3.07 12.3 12.2 12.1 12.5 0.37", "Ga 55 (5 O) 3.08 -14.6 -16.7 -16.9 -17.3 0.74", "O 150 (Ga3) 3.12 3.94 5.76 5.52 5.91 0.51", "O 131 (Ga3) 3.18 4.39 4.59 4.36 4.71 0.69", "Ga 62 (4 O) 3.22 31.2 29.0 28.9 29.7 0.31", "O 163 (Ga3) 3.26 5.18 5.40 5.02 5.61 0.27", "O 128 (Ga3) 3.29 5.70 5.86 5.59 5.99 0.47", "Ga 45 (5 O) 3.32 9.7 14.5 14.5 14.8 0.86", "Ga 61 (4 O) 3.32 -14.7 -13.9 -14.0 -14.3 0.59", "O 121 (Ga3) 3.45 6.22 6.43 6.05 6.63 0.39", "O 161 (Ga3) 3.52 5.55 4.51 4.21 4.66 0.94", "Ga 49 (4 O) 3.60 -20.0 -24.1 -24.1 -25.0 0.59", "Ga 31 (5 O) 3.71 7.0 13.9 13.9 14.3 0.14", "Ga 4 (6 O, was 5 O) 3.74 -17.9 -15.3 -15.4 -15.7 0.94", "Ga 9 (5 O) 3.86 15.3 14.7 14.7 15.2 0.83"]}, "run_times": ["r²SCAN ground state, with core levels and field gradients, in VASP, 2 runs (180 to 181 atoms): 483 to 496 s each on 16 vCPUs (AMD EPYC, Intel Xeon).", "LAK ground state, with core levels and field gradients, in VASP (181 atoms): 922 s on 16 vCPUs (Intel Xeon).", "HSE06 ground state, with core levels and field gradients, in VASP (181 atoms): 3,047 s on 16 vCPUs (AMD EPYC)."]}